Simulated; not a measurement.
{"formula": "La2ZrSe5", "space_group": "Pnma", "property": "lattice thermal conductivity", "of": {"temperature_K": 300}, "method": {"name": "the phonons' Boltzmann equation with three-phonon, four-phonon and isotope scattering, and wave-like tunnelling between branches, on forces from r²SCAN+rVV10", "program": "The DFT code, phono3py 4.13 and FourPhonon 1.3, with our own scripts for the force constants", "known_error": "In our test of r²SCAN near 300 K on 44 crystals that are bonded in three dimensions, it lay typically 13% above single crystals' measured values and 50% above polycrystals', and one in ten was off by a factor of 2."}, "notes": ["The crystal is taken as perfectly ordered, and any mixing of its elements on one kind of site, as in a solid solution, would usually lower the conductivity, and greatly if their masses differ widely.", "The conductivity is a mean over directions, for the perfect lattice as it is at 0 K, whether or not that survives to this temperature.", "The force constants were fitted to the forces in 46 randomly displaced supercells, with Born charges found by perturbation theory with r²SCAN.", "The strongest bonds set the cubic forces' share, which says little of a loosely held atom.", "The carriers' medians are weighted by the heat that each mode carries, and that of the free path needn't be the product of the other two. These medians follow whichever modes still carry the heat, so more scattering can raise them.", "Branches are counted from the lowest at each wavevector.", "The phonons' mesh has 175 wavevectors, and a listed mode's share of the heat is that of all its equivalent wavevectors together. The modes nearest Γ also stand for the longer waves that the mesh misses, so their shares, and those of the lowest frequencies, depend on the mesh.", "Tunnelling between branches is in the conductivity, and is left out of the shares of the heat and of the medians.", "An element's sites are numbered in the order in which the structure lists them.", "Wavevectors q are in the reciprocal axes of the conventional cell."], "caution": "The crystal's structure or ground state is in some doubt; see the notes after the results.", "structure": {"cell": {"a": 11.999, "b": 8.558, "c": 7.734}, "sites": [["La", "8d", 0.1724, 0.0001, 0.0568], ["Zr", "4c", 0.0099, 0.25, 0.5756], ["Se", "4c", 0.0048, 0.25, 0.9445], ["Se", "4c", 0.1913, 0.25, 0.3572], ["Se", "4c", 0.2908, 0.25, 0.8388], ["Se", "8d", 0.0747, 0.5366, 0.6771]], "relaxed_in": "r²SCAN+rVV10", "starting_structure": "a calculated one from the Materials Project"}, "values": {"conductivity_W_per_m_K": 1.6, "conductivity_by_axis_W_per_m_K": {"a": 1.2, "b": 2.0, "c": 1.8}, "isotopically_pure_conductivity_W_per_m_K": 1.7, "conductivity_in_100_nm_grains_W_per_m_K": 1.3, "conductivity_by_axis_within_one_100_nm_grain_W_per_m_K": {"a": 0.94, "b": 1.6, "c": 1.4}, "frequency_below_which_heat_is_carried_in_100_nm_grains_cm-1": {"50%": 48, "90%": 131}, "percent_of_heat_by_the_lowest_three_branches_in_100_nm_grains": 46, "lattice_thermal_diffusivity_mm2_per_s": 1.0, "isochoric_heat_capacity_MJ_per_m3_K": 1.6, "heat_carriers": {"median_free_path_nm": 18, "median_speed_km_per_s": 2.1, "median_lifetime_ps": 7.2, "percent_of_heat_capacity_that_carries_half_the_heat": 0.91}, "frequency_below_which_heat_is_carried_cm-1": {"50%": 42, "90%": 117}, "percent_of_heat_by_frequency_cm-1": {"0 to 20": 11, "20 to 40": 38, "40 to 60": 17, "60 to 80": 11, "80 to 100": 8, "100 to 120": 6, "120 to 140": 3, "140 to 160": 2, "over 160": 4}, "percent_of_heat_by_branch": {"1": 22, "2": 22, "3": 12, "4": 6, "5": 3, "6": 2, "7 to 96": 34}, "modes_that_carry_the_most_heat": [{"branch": 3, "at": "q = (0, 0, 1/7)", "equivalent_wavevectors": 2, "frequency_cm-1": 26, "speed_km_per_s": 4.1, "lifetime_ps": 26, "percent_of_heat": 3.2}, {"branch": 4, "at": "q = (0, 1/5, 1/7)", "equivalent_wavevectors": 4, "frequency_cm-1": 47, "speed_km_per_s": 4.5, "lifetime_ps": 9.4, "percent_of_heat": 2.8}, {"branch": 3, "at": "q = (0, 1/5, 0)", "equivalent_wavevectors": 2, "frequency_cm-1": 35, "speed_km_per_s": 4.1, "lifetime_ps": 17, "percent_of_heat": 2.8}, {"branch": 2, "at": "q = (0, 0, 1/7)", "equivalent_wavevectors": 2, "frequency_cm-1": 17, "speed_km_per_s": 2.8, "lifetime_ps": 40, "percent_of_heat": 2.3}, {"branch": 2, "at": "q = (1/5, 1/5, 1/7)", "equivalent_wavevectors": 8, "frequency_cm-1": 28, "speed_km_per_s": 2.5, "lifetime_ps": 14, "percent_of_heat": 2.2}, {"branch": 2, "at": "q = (1/5, 0, 0)", "equivalent_wavevectors": 2, "frequency_cm-1": 15, "speed_km_per_s": 2.6, "lifetime_ps": 49, "percent_of_heat": 2.1}, {"branch": 2, "at": "q = (1/5, 0, 1/7)", "equivalent_wavevectors": 4, "frequency_cm-1": 22, "speed_km_per_s": 2.6, "lifetime_ps": 23, "percent_of_heat": 2.1}, {"branch": 3, "at": "q = (1/5, 0, 1/7)", "equivalent_wavevectors": 4, "frequency_cm-1": 31, "speed_km_per_s": 3.3, "lifetime_ps": 15, "percent_of_heat": 2.0}], "heat_capacity_weighted_anharmonic_linewidth_percent_of_frequency": 1.5, "cubic_forces_at_classical_thermal_displacements_percent_of_harmonic": 16, "four_phonon_percent_of_heat_carrying_phonons_scattering": 10, "tunnelling_percent_of_conductivity": 17}, "ground_state": {"method": "r²SCAN+rVV10", "program": "dft", "energy_above_hull_meV_per_atom": 0, "magnetic_order": "none"}, "notes_on_the_results": {"notes": ["The conductivity would be 10% higher without four-phonon scattering, and unchanged in the relaxation-time approximation.", "Our own correction for the longest sound waves, which phono3py's mesh samples poorly, gives 13% of the conductivity.", "The grains' walls are taken to scatter every phonon. The conductivity in grains includes 0.28 W/(m K) of tunnelling, which was calculated again with the walls' scattering added to the modes' widths. The values by axis within one grain include tunnelling.", "Tunnelling isn't calculated again for the mean values without four-phonon scattering and with one isotope of each element, but is held at 0.28 W/(m K).", "By the fitted force constants, the lowest optical mode at Γ is 42 cm⁻¹, with 62% of its kinetic energy on La and 38% on Se (15% on Se4 and 13% on Se2); and the lowest mode of the waves that double the cell, at q = (1/2, 0, 0), is 26 cm⁻¹, moving the atoms mostly along c, with 47% of its kinetic energy on Se (20% on Se4) and 44% on La. Under 40 cm⁻¹ the fit can be off by tens of cm⁻¹, and can hide a weak instability. A mode can be low because its atoms are heavy, so these shares needn't show which atom is held most loosely.", "A separate calculation of its harmonic spectrum, by frozen waves, found no imaginary mode at its own wavevectors.", "The remaining notes are on the crystal's structure and ground state.", "At its size, the gap in r²SCAN+rVV10 is typically 20 to 40% too narrow, by our tests, and can be under half the real one."]}, "run_times": {"this_property": ["Drawing of randomly displaced supercells: 2 s on 4 vCPUs (Intel Xeon).", "r²SCAN+rVV10 single point, 50 runs: from 25 s (128 atoms, 2 k-points) to 4.5 min (160 atoms, 4 k-points) on 16 vCPUs, summing to 63 min.", "r²SCAN DFPT permittivity and Born charges with their ground state (32 atoms, 36 k-points, further k-points of its own for the field's response): 2.2 min on 16 vCPUs (AMD EPYC).", "phono3py and FourPhonon, phonon Boltzmann transport with three-phonon scattering and randomly sampled four-phonon processes, after a fit of force constants to given forces (32 atoms, 175 three-phonon q-points): 8.4 min on 16 vCPUs (Intel Xeon).", "Together these used 20 vCPU-hours."]}}